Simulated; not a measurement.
{"formula": "Tl3Pb2US6", "space_group": "C2/m", "property": "orbital make-up of the electronic states", "method": {"name": "r²SCAN+rVV10, with Löwdin's projections of the states", "program": "our DFT code", "known_error": "In our tests on 61 crystals, our DFT code and VASP agreed within 0.05 eV on a centre and 1 point on a share nine times in ten, but another choice of orbitals often changes a share by 10 to 60% of itself, and typically moves a centre by 0.1 eV, or by 0.3 for an early metal's d and 0.7 for a metal's p."}, "notes": ["Our DFT code projects the states on free atoms' orbitals, made orthogonal by Löwdin's method, and our own script averages over energy, so counts and shares are approximate.", "A shell's centre is the mean energy of the middle 80% of its filled states, over all its element's atoms, and its marks are the means around their 10% and 90% points. Its count includes its share of the bonds, so a formally empty shell has one too.", "Energies are from the valence-band top, and states are counted down to −12 eV, or −17 for Tl 6s, Tl 6p, Pb 6s, Pb 6p, U 6d and S 3p. A shell may have gaps between its marks, so its centre is a mean and needn't be a level. Weight in a distant band can pull a mark far out, and the centre too.", "In reality the 5f states of U are much changed by spin–orbit coupling and by correlation, which are left out, so their figures are only a rough guide.", "The shares of the highest filled and the lowest empty state are means over any states that are degenerate with them. Those within 0.3 eV can differ, since a flatter band nearby can outweigh that state.", "The rest of the states lies in shells that aren't named, such as most elements' outer s, or in no orbital, as between the atoms. Most metals' empty p shells aren't projected on, so their neighbours' counts and shares take in part of that weight.", "The d shell of U is wide enough to take in part of the neighbours' states, so its weight in the filled states can be too high.", "These states are calculated without spin–orbit coupling, which would split Pb 6p and Tl 6p.", "The remaining notes are on the crystal's structure and ground state.", "A partly filled 5f shell has several states in r²SCAN, and a calculation can end in one that is up to 0.1 eV per atom above the lowest, with another gap and another ranking of the magnetic orders.", "The ground state's moments on uranium are the spins alone, without the orbital moments that spin–orbit coupling brings. The real moments on uranium, and their order, may be quite different, or they may vanish.", "r²SCAN puts the filled 5f levels of uranium too high and the empty ones too low, so the real gap may be much wider than r²SCAN's.", "With spin–orbit coupling a gap in r²SCAN+rVV10 is usually too narrow, so it needn't be nearer the real one than the gap without.", "r²SCAN+rVV10 can choose the wrong magnetic order, or give one to a crystal that really has none."], "structure": {"cell": {"a": 7.268, "b": 12.421, "c": 7.608, "beta": 107.89}, "sites": [["Tl", "2a", 0, 0, 0], ["Tl", "4g", 0, 0.328, 0], ["Pb", "4h", 0, 0.166, 0.5], ["U", "2d", 0, 0.5, 0.5], ["S", "4i", 0.2751, 0, 0.7179], ["S", "8j", 0.2175, 0.3498, 0.7047]], "relaxed_in": "r²SCAN+rVV10", "starting_structure": "a calculated one from the Alexandria database"}, "values": {"filled_shells": {"Tl 6s": {"electrons_per_atom": 1.9, "centre_eV": -4.08, "lower_mark_eV": -5.5, "upper_mark_eV": -0.6}, "Tl 6p": {"electrons_per_atom": 0.9, "centre_eV": null, "lower_mark_eV": null, "upper_mark_eV": -1.2}, "Pb 6s": {"electrons_per_atom": 1.9, "centre_eV": -6.56, "lower_mark_eV": -9.0, "upper_mark_eV": -0.7}, "Pb 6p": {"electrons_per_atom": 1.5, "centre_eV": null, "lower_mark_eV": null, "upper_mark_eV": -1.6}, "U 6d": {"electrons_per_atom": 2.7, "centre_eV": null, "lower_mark_eV": null, "upper_mark_eV": -0.7}, "U 5f": {"electrons_per_atom": 2.8, "centre_eV": -0.72, "lower_mark_eV": -2.3, "upper_mark_eV": 0.0}, "S 3p": {"electrons_per_atom": 4.5, "centre_eV": -2.04, "lower_mark_eV": -4.4, "upper_mark_eV": -0.7}}, "shares_within_0.3_eV_of_the_valence_band_top_percent": {"U 5f": 81, "S 3p": 13, "Pb 6s": 3, "Tl 6s": 2, "U 6d": 1, "the rest": 1}, "shares_within_0.3_eV_of_the_conduction_band_bottom_percent": {"U 5f": 71, "S 3p": 18, "Tl 6p": 4, "Pb 6p": 2, "Tl 6s": 1, "the rest": 3}, "shares_of_the_highest_filled_state_percent": {"U 5f": 99, "S 3p": 1}, "shares_of_the_lowest_empty_state_percent": {"U 5f": 67, "S 3p": 19, "Tl 6p": 7, "Pb 6p": 2, "Tl 6s": 1, "the rest": 4}}, "ground_state": {"method": "r²SCAN+rVV10", "program": "our DFT code", "energy_above_hull_meV_per_atom": 0, "magnetic_order": "antiferromagnetic"}, "notes_on_the_results": {"notes": ["Part of Tl 6p lies far down, among the s bands, which pull its lower mark down to −12.0 eV, and can pull its centre too, which comes out at −4.27 eV, so neither is given as a value.", "Part of Pb 6p lies far down, among the s bands, which pull its lower mark down to −11.9 eV, and can pull its centre too, which comes out at −3.84 eV, so neither is given as a value.", "Part of U 6d lies far down, among the s bands, which pull its lower mark down to −12.2 eV, and can pull its centre too, which comes out at −4.50 eV, so neither is given as a value."]}, "run_times": {"this_property": ["Our DFT code, r²SCAN+rVV10 single point with density of states (24 atoms, 48 k-points, 324-point k-mesh for the density of states, spin-polarised): 5.0 min on 16 vCPUs (Intel Xeon)."]}}